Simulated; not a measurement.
{"material": "AlN with Mg on 16.7% of the cation sites and Si on 16.7% of the cation sites, as a (0001) film at +3% biaxial strain", "series": ["AlN with 8 Mg on cation sites and 8 X on cation sites, in a cell of 48 formula units, as a film at +3% strain: the element X changes", "AlN with n Mg on cation sites and n Si on cation sites, in a cell of 48 formula units, as a film at +3% strain: the number n changes", "AlN with 8 Mg on cation sites and 8 Si on cation sites, in a cell of 48 formula units, as a film: the strain changes", "AlN with 8 X on cation sites and 8 Si on cation sites, in a cell of 48 formula units, as a film at +3% strain: the element X changes"], "method": "Plane-wave PAW DFT in our DFT code, with static nuclei, in a neutral periodic cell of 48 formula units, Al32Mg8Si8N48. Structures were searched with the learned potential PET-MAD, which also proposed the steps, and relaxed on r²SCAN+rVV10's forces at the k-point (¼, ¼, ¼). Values in r²SCAN, PBEsol and LDA are each relaxed again in that functional, on its own lattice, and HSE06's are single points on the r²SCAN+rVV10 structures. Energies, gaps and charges are taken on four k-points that include Γ, after a search for lower electronic states, which also tries spin in the main method, and in the others if the gap is narrow. A gap is between the last filled and the first empty level there, a defect's included. The smooth cutoff is centred at 570 eV, or 510 eV in HSE06. The film is a bulk cell with no surfaces, whose plane is held at this strain from the same composition's stress-free wurtzite phase (positive is tensile). Its height is free. The cations are in one fixed quasi-random arrangement. Coordinations are Hoppe's effective ones, with their weighted bond lengths. The layered structure is the wurtzite's own cell, relaxed with each column's mean buckling held at zero, so it needn't be a minimum. Two cells' levels are lined up by the mean electrostatic potential at their N atoms. There is no vibrational, surface or interface energy.", "known_errors": ["The checks against measurements give mean differences, for r²SCAN+rVV10 unless another method is named. Our marks were set beforehand. A value's is in brackets, and changes between compositions or stresses have to be within 50% of their size, with 80% going the right way.", "The lattice constant a, against AlScN and GaScN films: 0.8% off on 13 values (mark 1%); the changes are 31% off; 9 of 9 go the right way. This met our marks.", "The ratio c/a, against AlScN, AlBN, GaScN and ZnMgO films: 0.9% off on 20 values (mark 1.5%); the changes are 33% off; 12 of 12 go the right way. This met our marks.", "The HSE06 gap, against AlScN, AlBN, AlYN and ZnMgO films: 12% off on 13 values (mark 10%); the changes are 39% off; 7 of 8 go the right way. This missed our marks.", "The dopant's share past which rock salt is lower than wurtzite, against where it first appears in films: 33% off on 4 values (mark 25%). This missed our marks. It's 49% against 35 to 40% in AlScN, 37% against 58% in ZnMgO, and 19% against 30% in AlCrN.", "Other dopants weren't checked, nor the effects of vacancies or strain.", "VASP's r²SCAN+rVV10 differs by 1% on 7 energies (of 339 meV per formula unit on average).", "In undoped crystals, on 33 energies (of 350 meV per formula unit on average), the differences from the RPA are 3% for r²SCAN+rVV10, 5% for r²SCAN, 9% for PBEsol, 6% for LDA and 4% for HSE06.", "A doped cell's stress-free phases are searched twice, the second time harder. So a lower form may remain.", "Another quasi-random arrangement of the dopants changed 36 energies between phases by 5% on average, and 27 meV per formula unit at most."], "energy_over_the_wurtzite_phase_meV_per_formula_unit": {"layered hexagonal (held flat)": {"r²SCAN+rVV10": 236.5, "r²SCAN": 245.5, "PBEsol": 203.1, "LDA": 200.0, "HSE06": 236.7, "methods_agree_on_the_sign": "yes"}}, "lowest_of_these": {"r²SCAN+rVV10": "wurtzite", "r²SCAN": "wurtzite", "PBEsol": "wurtzite", "LDA": "wurtzite", "HSE06": "wurtzite"}, "changes": {"from": "AlN with Mg on 16.7% of the cation sites and Si on 16.7% of the cation sites, as a (0001) film at 0% biaxial strain", "the layered hexagonal (held flat) phase's energy over the wurtzite phase's, in meV per formula unit": {"r²SCAN+rVV10": -197.2, "r²SCAN": -193.4, "PBEsol": -192.3, "LDA": -201.0, "HSE06": -195.7, "methods_agree_on_the_sign": "yes"}, "the wurtzite phase's gap, in eV": {"r²SCAN+rVV10": -0.22, "r²SCAN": -0.22, "PBEsol": -0.2, "LDA": -0.2, "HSE06": -0.25, "methods_agree_on_the_sign": "yes"}, "the wurtzite phase's last filled and first empty levels, in eV": {"HSE06": [-0.03, -0.28]}}, "phases": {"wurtzite": {"search": "PET-MAD relaxed 17 starts, of which 17 kept this phase, and r²SCAN+rVV10 refined 1.", "r²SCAN+rVV10": {"a_A": 3.21, "c_A": 4.884, "c_over_a": 1.522, "mean_u": 0.3908, "least_and_most_buckling_of_a_column_A": [0.33, 0.67], "volume_per_cation_site_A3": 21.79, "by_element": {"Al": {"coordination": 3.9, "bond_A": 1.91, "bader_charge_e": 2.49}, "Mg": {"coordination": 3.9, "bond_A": 2.067, "bader_charge_e": 1.7}, "Si": {"coordination": 3.9, "bond_A": 1.786, "bader_charge_e": 3.12}, "N": {"coordination": 3.6, "bond_A": 1.893, "bader_charge_e": -2.47}}, "mean_stress_in_the_plane_GPa": 11.6}, "r²SCAN": {"a_A": 3.214, "c_A": 4.894}, "PBEsol": {"a_A": 3.22, "c_A": 4.887}, "LDA": {"a_A": 3.193, "c_A": 4.846}, "gap_eV": {"r²SCAN+rVV10": 3.27, "r²SCAN": 3.27, "PBEsol": 2.63, "LDA": 2.87, "HSE06": 4.05}}, "layered hexagonal (held flat)": {"r²SCAN+rVV10": {"a_A": 3.21, "c_A": 4.264, "c_over_a": 1.328, "mean_u": 0.5, "least_and_most_buckling_of_a_column_A": [0.0, 0.0], "volume_per_cation_site_A3": 19.02, "by_element": {"Al": {"coordination": 4.1, "bond_A": 1.895, "bader_charge_e": 2.52}, "Mg": {"coordination": 4.6, "bond_A": 2.021, "bader_charge_e": 1.7}, "Si": {"coordination": 3.8, "bond_A": 1.777, "bader_charge_e": 3.16}, "N": {"coordination": 4.0, "bond_A": 1.881, "bader_charge_e": -2.5}}, "mean_stress_in_the_plane_GPa": -13.2}, "r²SCAN": {"a_A": 3.214, "c_A": 4.273}, "PBEsol": {"a_A": 3.22, "c_A": 4.267}, "LDA": {"a_A": 3.193, "c_A": 4.223}, "gap_eV": {"r²SCAN+rVV10": 3.49, "r²SCAN": 3.5, "PBEsol": 2.83, "LDA": 2.89, "HSE06": 4.22}, "last_filled_and_first_empty_levels'_shifts_from_the_wurtzite_phase_eV": {"HSE06": [0.62, 0.79]}}}, "r²SCAN+rVV10_structure_of_the_wurtzite_phase": {"cell_A": [[9.629, 0.0, 0.0], [0.0, 11.119, 0.0], [0.0, 0.0, 9.768]], "fractional_positions": {"Al": "0.9977 0.9943 0.0006; 0.1698 0.2479 0.0023; 0.0039 0.1642 0.2498; 0.9997 0.9972 0.5012; 0.1686 0.2511 0.5032; 0.0009 0.1666 0.7502; 0.1621 0.4162 0.7463; 0.9925 0.6665 0.2479; 0.1688 0.9168 0.2485; 0.0048 0.5009 0.5025; 0.9988 0.6654 0.7490; 0.1644 0.9120 0.7508; 0.3304 0.1637 0.2493; 0.4976 0.4205 0.2492; 0.4982 0.2490 0.5027; 0.3322 0.5035 0.0023; 0.4989 0.7449 0.9972; 0.5038 0.9230 0.2510; 0.5082 0.7554 0.5012; 0.5022 0.9118 0.7558; 0.8363 0.2538 0.9972; 0.6662 0.1691 0.2499; 0.6668 0.0018 0.5020; 0.8349 0.2465 0.5017; 0.6642 0.1713 0.7498; 0.8362 0.4180 0.7466; 0.6670 0.4991 0.9985; 0.8280 0.9198 0.2529; 0.6656 0.5012 0.5026; 0.8338 0.7542 0.5036; 0.6682 0.6655 0.7512; 0.8349 0.9210 0.7533", "Mg": "0.1669 0.4135 0.2441; 0.3362 0.9971 0.9875; 0.3352 0.9973 0.5011; 0.3369 0.1657 0.7467; 0.5021 0.4159 0.7468; 0.3343 0.6716 0.7426; 0.6660 0.0041 0.9941; 0.8265 0.7524 0.9922", "Si": "0.0009 0.4995 0.0014; 0.1706 0.7420 0.0012; 0.1557 0.7500 0.5008; 0.4986 0.2579 0.0051; 0.3356 0.6619 0.2521; 0.3258 0.4953 0.5067; 0.8336 0.4182 0.2513; 0.6693 0.6653 0.2558", "N": "0.9991 0.9959 0.1971; 0.1647 0.2389 0.1922; 0.0006 0.1655 0.4434; 0.1724 0.4240 0.4517; 0.0032 0.0014 0.6936; 0.1536 0.2564 0.6948; 0.0017 0.1657 0.9474; 0.1565 0.4226 0.9538; 0.9781 0.5022 0.1846; 0.1761 0.7384 0.1889; 0.0060 0.6671 0.4417; 0.1529 0.8953 0.4393; 0.9984 0.5020 0.6934; 0.1510 0.7506 0.6768; 0.0203 0.6527 0.9503; 0.1517 0.8896 0.9483; 0.3335 0.9959 0.2073; 0.5022 0.2562 0.1914; 0.3327 0.1796 0.4413; 0.4881 0.4298 0.4449; 0.3310 0.9833 0.7131; 0.5121 0.2472 0.6857; 0.3461 0.1879 0.9589; 0.4983 0.4149 0.9649; 0.3425 0.5150 0.1959; 0.5014 0.7334 0.2048; 0.3190 0.6629 0.4385; 0.5147 0.9103 0.4403; 0.3210 0.4971 0.6813; 0.5155 0.7502 0.6867; 0.3230 0.6679 0.9545; 0.5052 0.8992 0.9463; 0.6687 0.0059 0.2051; 0.8337 0.2661 0.1953; 0.6688 0.1722 0.4416; 0.8373 0.4192 0.4320; 0.6690 0.0037 0.6979; 0.8356 0.2524 0.6959; 0.6584 0.1939 0.9482; 0.8466 0.4254 0.9453; 0.6773 0.5039 0.2026; 0.8196 0.7451 0.2084; 0.6691 0.6637 0.4354; 0.8341 0.9168 0.4482; 0.6824 0.5052 0.6892; 0.8357 0.7496 0.6982; 0.6529 0.6544 0.9431; 0.8425 0.9233 0.9399"}}, "run_times": ["one phase's search with PET-MAD, and its r²SCAN+rVV10 relaxations in our DFT code, 2 runs (96 atoms): 197 to 294 s each on 4 vCPUs (AMD EPYC).", "one phase's r²SCAN+rVV10 relaxations in our DFT code as a clamped film, with starts and steps from PET-MAD (96 atoms): 145 s on 8 vCPUs (Intel Xeon).", "one route's r²SCAN+rVV10 relaxations and elastic bands in our DFT code, with starts and steps from PET-MAD (96 atoms): 537 s on 8 vCPUs (AMD EPYC 9755).", "r²SCAN+rVV10 single points in our DFT code, with a search for lower electronic states and Bader charges (96 atoms): 266 s on 8 vCPUs (AMD EPYC 9755).", "the phases, bands and saddle relaxed again in r²SCAN, in our DFT code, with steps from PET-MAD (96 atoms): 407 s on 8 vCPUs (AMD EPYC 9755).", "r²SCAN single points in our DFT code, with a search for lower electronic states (96 atoms): 56 s on 8 vCPUs (AMD EPYC 9755).", "the phases, bands and saddle relaxed again in PBEsol, in our DFT code, with steps from PET-MAD (96 atoms): 382 s on 8 vCPUs (AMD EPYC 9755).", "PBEsol single points in our DFT code, with a search for lower electronic states (96 atoms): 38 s on 8 vCPUs (AMD EPYC 9755).", "the phases, bands and saddle relaxed again in LDA, in our DFT code, with steps from PET-MAD (96 atoms): 238 s on 8 vCPUs (AMD EPYC 9755).", "LDA single points in our DFT code, with a search for lower electronic states (96 atoms): 48 s on 8 vCPUs (AMD EPYC 9755).", "HSE06 single points in our DFT code, with a search for lower electronic states (96 atoms): 24 s on one H100."]}